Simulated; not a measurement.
{"formula": "TaNb4S8", "space_group": "P6_3/mmc", "property": "electric field gradients and quadrupole couplings", "method": {"name": "r²SCAN", "program": "dft", "known_error": "These runs use the DFT code's usual PAW data, as the ground state did."}, "notes": ["The gradients are for atoms at rest. Vzz is the tensor's principal value of largest size. A coupling is the size of eQVzz/h, for the isotope's tabulated quadrupole moment Q (Stone, IAEA, INDC(NDS)-0833, 2021). A site's number counts its element's sites in the structure's order.", "Spin–orbit coupling is left out, which can move the gradients at and beside Ta. In our tests it moved some heavy elements' by next to nothing, and Bi's in Bi₂Se₃ by over half.", "The remaining notes are on the crystal's structure and ground state.", "The magnetic orders were compared without spin–orbit coupling, which is strong on Ta, and can change which is lowest.", "r²SCAN can give a metal moments that are too large, or that the real one lacks, and can choose the wrong order."], "caution": "Some of these results are doubtful; see the notes after them.", "structure": {"cell": {"a": 6.678, "c": 12.497}, "sites": [["Ta", "2a", 0, 0, 0], ["Nb", "2b", 0, 0, 0.25], ["Nb", "6h", 0.4945, 0.989, 0.25], ["S", "4f", "1/3", "2/3", 0.1226], ["S", "12k", 0.1669, 0.3338, 0.6236]], "relaxed_in": "r²SCAN", "starting_structure": "a guess, made by putting other elements into another crystal's structure, and relaxing or resizing it with learned potentials"}, "values": {"sites": {"Ta": {"Vzz_1e21_V_per_m2": -14.5, "asymmetry": 0.7, "isotope": "181Ta", "quadrupole_coupling_size_MHz": 1109, "highest_NQR_line_MHz": 225}, "Nb1": {"Vzz_1e21_V_per_m2": -4.52, "asymmetry": 0.39, "Vzz_axis": "along c", "isotope": "93Nb", "quadrupole_coupling_size_MHz": 35.0, "highest_NQR_line_MHz": 5.76}, "Nb2": {"Vzz_1e21_V_per_m2": -3.65, "asymmetry": 0.54, "Vzz_axis": "along c", "isotope": "93Nb", "quadrupole_coupling_size_MHz": 28.2, "highest_NQR_line_MHz": 4.59}, "S1": {"Vzz_1e21_V_per_m2": -3.94, "asymmetry": 0.02, "isotope": "33S", "quadrupole_coupling_size_MHz": 6.62, "highest_NQR_line_MHz": 3.31}, "S2": {"Vzz_1e21_V_per_m2": 1.58, "asymmetry": 0.13, "isotope": "33S", "quadrupole_coupling_size_MHz": 2.65, "highest_NQR_line_MHz": 1.33}}}, "ground_state": {"method": "r²SCAN", "program": "dft", "energy_above_hull_meV_per_atom": 14, "magnetic_order": "ferromagnetic"}, "notes_on_the_results": {"notes": ["At Ta, S1 and S2, a coarser mesh of k-points may change the gradient by up to a quarter, or by 0.04 × 10²¹ V/m² where it is small.", "The gradients are those of the magnetic state, whose order, uneven filling of the orbitals or slight distortion can give a site a gradient or an asymmetry that the structure's symmetry forbids. Where it makes a site's atoms differ, the largest is given. Vzz runs from −3.65 to −3.34 at Nb2. An NQR line leaves out the hyperfine field of that order, which would split it."]}, "run_times": {"this_property": ["r²SCAN single point with electric field gradients (26 atoms, 240 k-points, spin-polarised): 3.1 min on 16 vCPUs (Intel Xeon).", "r²SCAN single point with electric field gradients on a coarser k-mesh as a check (26 atoms, 108 k-points, spin-polarised): 3.2 min on 4 vCPUs (Intel Xeon).", "Together these used 63 vCPU-minutes."]}}